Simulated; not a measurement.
{"formula": "AlTi4N3", "space_group": "P6_3/mmc", "property": "relaxed structure and ground state", "method": {"name": "rVV10", "program": "VASP 6.6.1", "in_general": "The crystal is relaxed with density functional theory in VASP, a plane-wave PAW code, using rVV10, a nonlocal van der Waals functional, with spin. DFT starts from a learned potential's guess (PET-MAD or PET-OMat) where that lies near the starting structure, and from the starting structure too where the guess goes far. A few collinear magnetic orders are tried wherever a moment survives, and the relaxation keeps the starting symmetry unless such an order lowers it. All this is at 0 K, for perfectly ordered crystals, without zero-point energy, spin–orbit coupling or a Hubbard U. VASP gives the energies, forces and stresses, and our own optimiser moves the atoms and the cell, with the stress corrected for the finite cutoff."}, "values": {"volume_Å3_per_atom": 11.53, "density_g_per_cm3": 4.69, "formation_energy_eV_per_atom": -1.499, "band_gap_eV": 0.0, "magnetic_order": "none"}, "structure": {"cell": {"a": 3.008, "c": 23.541}, "sites": [["Al", "2c", "1/3", "2/3", 0.25], ["Ti", "4e", 0, 0, 0.155], ["Ti", "4f", "1/3", "2/3", 0.054], ["N", "2a", 0, 0, 0], ["N", "4f", "1/3", "2/3", 0.6058]], "relaxed_in": "rVV10", "starting_structure": "a measured one from the Crystallography Open Database", "before_relaxation": {"space_group": "P6_3/mmc", "cell": {"a": 2.991, "c": 23.396}, "sites": [["Al", "2c", "1/3", "2/3", 0.25], ["Ti", "4e", 0, 0, 0.1547], ["Ti", "4f", "1/3", "2/3", 0.0542], ["N", "2a", 0, 0, 0], ["N", "4f", "1/3", "2/3", 0.605]]}}, "measured": ["Measured at an unlisted temperature: a = 2.991 Å and c = 23.396 Å (Rawn et al., Materials Research Bulletin 35, 1785, 2000; COD 1526338). The relaxed volume is 1.8% larger. In the measured cell, the relaxed fractional coordinates put every atom within 0.02 Å of its measured place."], "notes_on_the_results": {"notes": ["Relaxed AlTi₄N₃: space group P6_3/mmc, 16 atoms in the primitive cell, 11.53 Å³ per atom, 4.69 g/cm³", "Neighbours: Al has 6 Ti at 2.83 Å and 6 Al at 3.01 Å [anticuboctahedron]. Ti1 has 3 N at 2.09 Å, 3 Al at 2.83 Å and 9 Ti (3 at 2.95 and 6 at 3.01 Å). Ti2 has 6 N (3 at 2.12 and 3 at 2.15 Å) and 12 Ti (3 at 2.95, 6 at 3.01 and 3 at 3.08 Å) [TiN₆ octahedron]. N1 has 6 Ti at 2.15 Å. N2 has 6 Ti (3 at 2.09 and 3 at 2.12 Å).", "Formation energy: −1.499 eV per atom, from fcc Al (space group Fm-3m), hcp Ti (space group P6_3/mmc) and N₂ molecules.", "Magnetism: no moments. No lower state came from starting with parallel spins.", "Band gap (rVV10): none, as the valence and conduction bands overlap, by at least 0.32 eV. The density of states at the Fermi level, averaged over about 0.1 eV, is 0.16 per eV per atom."]}, "run_times": {"this_calculation": ["VASP, rVV10 single point, 4 runs (16 atoms): from 37 s (36 k-points, spin-polarised, light settings) to 2.9 min (242 k-points, spin-polarised, light settings) on 32 vCPUs, summing to 6.6 min.", "The learned potential PET-OMat, finite-difference Hessian to precondition DFT's relaxation (16 atoms): 9 s on 4 vCPUs (Intel Xeon).", "VASP, rVV10 relaxation (16 atoms, 200 k-points, 4 steps): 3.5 min on 32 vCPUs (AMD EPYC).", "VASP, rVV10 single point with band energies (16 atoms, 338 k-points, bands at 369 k-points): 8.0 min on 32 vCPUs (AMD EPYC).", "Together these used 9.7 vCPU-hours."]}}